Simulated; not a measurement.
{"series": "added HX (3.7 per nm², or 2 for each (1×1) cell of the unreconstructed face), on bare 4H-SiC(11-20)", "what_changes": "the halogen X", "about": "These values are gathered from the members' own records, and the series may have further members that aren't given here. A pair of members is compared in the methods that have both. The methods disagree on it if two put it in opposite orders, each by more than any stated margin, and it's otherwise too close to tell if one is within that margin. Signs are counted likewise. A percentage is null where the mean size is within the margin. Agreement between methods doesn't show that they're right.", "quantities": [{"quantity": "the mean energy of HX(g) → HX(surface, split or whole), in eV", "methods_and_checks": ["r²SCAN+rVV10, on the lowest structures that a search on learned potentials and DFT's relaxations found. A mean or a change counts from the starting surface. RPBE, rev-vdW-DF2 and HSE06 are single points on the r²SCAN+rVV10 structures and lattice, and of those only rev-vdW-DF2 has dispersion. The cell keeps the untreated lattice, so a modified layer can be strained. Energies have no zero-point, thermal or spin–orbit terms, and none is a barrier. Against measurements, r²SCAN+rVV10 overbound atoms on metals by a mean 12% of their bonds (28% for halogens), where RPBE erred by 5%, and its shifts of levels were off by 38%. Both missed our marks. No binding energy was checked on a semiconductor."], "agreement": {"margin": 0.03, "all methods": {"on_each_pair's_order": {"agree": 2, "disagree": 0, "too_close_to_tell": 1}}, "RPBE against r²SCAN+rVV10": {"on_each_pair's_order": {"agree": 3, "disagree": 0}, "mean_difference": 0.713, "mean_absolute_difference_as_percent_of_the_mean_size": 19.0}, "rev-vdW-DF2 against r²SCAN+rVV10": {"on_each_pair's_order": {"agree": 2, "disagree": 0, "too_close_to_tell": 1}, "mean_difference": 0.223, "mean_absolute_difference_as_percent_of_the_mean_size": 6.0}, "HSE06 against r²SCAN+rVV10": {"on_each_pair's_order": {"agree": 3, "disagree": 0}, "mean_difference": 0.25, "mean_absolute_difference_as_percent_of_the_mean_size": 6.7}}}, {"quantity": "the rise of the vacuum level over the slab's inside, in eV", "methods_and_checks": ["r²SCAN+rVV10, on the lowest structures that a search on learned potentials and DFT's relaxations found. A mean or a change counts from the starting surface. RPBE, rev-vdW-DF2 and HSE06 are single points on the r²SCAN+rVV10 structures and lattice, and of those only rev-vdW-DF2 has dispersion. The cell keeps the untreated lattice, so a modified layer can be strained. Energies have no zero-point, thermal or spin–orbit terms, and none is a barrier. Against measurements, r²SCAN+rVV10 overbound atoms on metals by a mean 12% of their bonds (28% for halogens), where RPBE erred by 5%, and its shifts of levels were off by 38%. Both missed our marks. No binding energy was checked on a semiconductor."], "agreement": {"margin": 0.03, "all methods": {"on_each_pair's_order": {"agree": 2, "disagree": 0, "too_close_to_tell": 1}}, "RPBE against r²SCAN+rVV10": {"on_each_pair's_order": {"agree": 2, "disagree": 0, "too_close_to_tell": 1}, "mean_difference": 0.0167, "mean_absolute_difference_as_percent_of_the_mean_size": 7.5}, "rev-vdW-DF2 against r²SCAN+rVV10": {"on_each_pair's_order": {"agree": 2, "disagree": 0, "too_close_to_tell": 1}, "mean_difference": -0.0433, "mean_absolute_difference_as_percent_of_the_mean_size": 19.4}, "HSE06 against r²SCAN+rVV10": {"on_each_pair's_order": {"agree": 2, "disagree": 0, "too_close_to_tell": 1}, "mean_difference": 0.0567, "mean_absolute_difference_as_percent_of_the_mean_size": 25.4}}}, {"quantity": "the energy to take off SiX(g), in eV"}]}